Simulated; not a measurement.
{"fragment": "C2", "formula": "C2", "face": "Ti₅Si₃(0001)", "about": "Part of a network of reactions for the thermal atomic layer deposition of Ti5Si3 on itself. The slab was cut from the crystal at rev-vdW-DF2's lattice (a = 7.444, c = 5.105 Å), and is 7.7 Å thick, with its lowest 53% of atoms held and Si and Ti outermost. In rev-vdW-DF2 it had the lowest surface energy of 13 endings of 3 low-index faces that aren't polar, each in its smallest cell, at chemical potentials midway between those of the film's equilibria with its two neighbouring solids. It's a magnet in rev-vdW-DF2, with up to 0.3 μB on an atom, and the learned potentials that proposed its structures take no spin. In rev-vdW-DF2's tests of this slab with Cl, CO and an adatom, a finer k-mesh than the energies' moved an energy of adsorption by up to 0.005 eV (0.2%), and more held layers by 0.08 eV (3.8%), where the percentages are of those energies' mean size. The moments lie in the slab's held underside, and the calculated crystal has none. They vary by a few μB a cell with the method and the k-mesh, at little cost in energy. r²SCAN+rVV10 would make the clean slab a stronger magnet, and 10 meV an atom lower than without spin, but that state isn't used.", "method": "Plane-wave PAW DFT. rev-vdW-DF2 made the structures and vibrations, from starts that learned potentials proposed, and r²SCAN+rVV10, optB88-vdW and RPBE are single points on those structures. optB88-vdW is close kin to rev-vdW-DF2, so their agreement shows little, and RPBE has no dispersion, so it binds large fragments too weakly. A star marks what is adsorbed. Each fragment is alone in its cell on a clean face, where a film that grows is crowded and rough. Energies are electronic, with no zero-point energy unless they say so. The slab is Ti54Si36, with its lowest 48 atoms held, in a cell of 1.44 nm² by 22.5 Å, with a dipole correction. Its k-mesh is 2×2 shifted for structures and 3×3 shifted for energies, which are extrapolated from a Gaussian smearing of 0.2 eV. Each energy had a search for lower electronic states. rev-vdW-DF2's also tested for a magnet, and the other methods have spin only where it found one. Free molecules and solids were relaxed in rev-vdW-DF2 too, in cells and meshes of their own, and each method has one cutoff for them and the slab. Atoms count as bonded within 1.22 times the sum of their covalent radii plus 0.1 Å, and hollows of different stacking aren't told apart. Wavenumbers are with the slab held still, so by the reduced mass the stretch of a bond to one of its atoms is too low, by up to about half where that atom is much the lighter.", "search": "The learned potential PET-MAD relaxed 40 starts, which were made by docking it at random sites. It then tried 16 changes to the lowest. Another learned potential relaxed 48 more starts. DFT relaxed 3 of the proposed structures. Its state came from none of those searches' starts, but from a second search or a saddle's descent.", "known_errors": ["Against 9 binding energies of H, O and small molecules on Ru, Rh and Ir, derived from measurements, the mean absolute error was 0.33 eV (29% of the mean size) in rev-vdW-DF2, 0.49 (43%) in r²SCAN+rVV10, 0.33 (29%) in optB88-vdW and 0.29 (25%) in RPBE. In rev-vdW-DF2, all of them were too strong. RPBE's error is mostly that of NH₃ and two alkanes, which it binds too weakly or not at all. In rev-vdW-DF2, 7 differences between them of over 0.2 eV (0.61 on average) were 25% off, and 100% had the right sign. So rev-vdW-DF2 missed our pass mark (0.2 eV and 25%, with differences under 50% off and 85% right in sign). Trends between faces are barely tested. No measured case had a halogen, a precursor or a large ligand, or was on Mo or a compound.", "No measured case had B, Si, P, a bare cluster or a C–C scission, and the error in an energy of formation grows with each atom.", "A random 75 early fragments were searched again, about three times as hard and from another seed. In rev-vdW-DF2 that found a state over 0.1 eV lower (3% of a mean formation energy) in 6 of them, by at most 0.8 eV. The larger ones among them had had about 50 to 65 starts on PET-MAD, where later ones have 112."], "formation_energy_eV": {"reaction": "2 CH4(g) → C2* + 4 H2(g)", "rev-vdW-DF2": 0.78, "r²SCAN+rVV10": 1.07, "optB88-vdW": 0.86, "RPBE": 1.88, "range": "1.10 eV, 96% of their mean size (0.29 eV without RPBE)", "signs": "agree"}, "formation_energy_per_atom_eV": {"rev-vdW-DF2": 0.39, "r²SCAN+rVV10": 0.53, "optB88-vdW": 0.43, "RPBE": 0.94}, "in_rev-vdW-DF2": {"bonded": "C to 1 Si and 3 Ti; C to 6 Ti", "bonds_to_the_slab_Å": {"C1–Ti(s)": [1.95, 1.95, 2.28], "C1–Si(s)": [2.14], "C2–Ti(s)": [2.07, 2.18, 2.26, 2.26, 2.27, 2.27]}, "own_bonds_Å": {"C1–C2": 1.56}, "bader_charge_e": -2.61, "bader_charges_e": {"C1": -1.22, "C2": -1.39}, "work_function_eV": {"clean": 4.54, "with_it": 4.48}, "d_band_centre_of_the_bonded_atoms_when_clean_eV": 1.0, "moment_of_the_cell_μB": {"clean": 2.07, "with_it": 2.3}, "largest_move_of_a_slab_atom_Å": 0.27, "wavenumbers_cm-1": "338 374 474 573 748 752", "poses_and_their_eV_above_it_on_the_structures_mesh": [["C to 1 Si and 3 Ti; C to 6 Ti", 0.0], ["C to 1 Si and 2 Ti; C to 3 Ti", 0.93], ["C to 2 Si and 2 Ti (×2)", 2.41]], "structure_Å": "C1 0.00 0.00 0.26; C2 0.00 -0.50 -1.22; Ti(s) 0.00 -2.25 -0.11; Ti(s) -1.88 0.25 -0.20; Ti(s) 1.88 0.25 -0.20; Si(s) 0.00 2.12 -0.02; Ti(s) -1.56 -1.48 -2.55; Ti(s) 1.56 -1.48 -2.55; Ti(s) 0.00 1.20 -2.59"}, "doubts": ["Some of these results are doubtful; see the notes after them."], "notes_on_the_results": {"doubts": ["It has no spin in r²SCAN+rVV10, which would make the slab a stronger magnet. Its energy includes rev-vdW-DF2's change with spin less the clean slab's, of -0.02 eV.", "It had the program's warning on its electronic state: unconfirmed state.", "It has an atom of C sunk below the slab's outer ones, and lies 0.93 eV in rev-vdW-DF2 under its lowest pose without that. Sites under a face weren't sought, so another face's or fragment's may have been missed."]}, "run_times": ["a search for a fragment's poses with the learned potential PET-MAD (92 atoms): 190 s on 16 vCPUs (AMD EPYC).", "relaxations with a learned potential, and not DFT (92 atoms): 8 s on one shared H100.", "rev-vdW-DF2 relaxation of a slab, 4 runs (90 to 92 atoms): 360 to 477 s each on 16 vCPUs (AMD EPYC).", "rev-vdW-DF2 single point on a slab, with a search for lower electronic states, 5 runs (90 to 92 atoms): 88 to 2,087 s each on 16 vCPUs (AMD EPYC, Intel Xeon).", "r²SCAN+rVV10 single point on a slab, with a search for lower electronic states, 2 runs (90 to 92 atoms): 150 to 187 s each on 16 vCPUs (AMD EPYC).", "optB88-vdW single point on a slab, with a search for lower electronic states, 2 runs (90 to 92 atoms): 1,603 to 2,583 s each on 16 vCPUs (Intel Xeon).", "RPBE single point on a slab, with a search for lower electronic states, 2 runs (90 to 92 atoms): 799 to 2,025 s each on 16 vCPUs (AMD EPYC, Intel Xeon).", "rev-vdW-DF2 force constants of an adsorbate by finite differences in the DFT code (92 atoms): 849 s on 16 vCPUs (Intel Xeon)."]}